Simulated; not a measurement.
{"formula": "Ba2YSbO6", "space_group": "Fm-3m", "property": "point defect", "of": {"defect": "interstitial H"}, "method": {"name": "HSE06 supercell at one k-point, with the atoms held where r²SCAN left them after a search in PBEsol, and corrected for its size", "program": "VASP 6.6.1, with our DFT code for the band gap and the permittivities, and pydefect 0.10.1 for the correction", "known_error": "Hydrogen's levels were 0.09 eV from measured ones on average in eight semiconductors, though in wide gaps it came out deep where a shallow state is also seen."}, "notes": ["Charges from +1 to −1 were calculated, in a supercell of 60 atoms whose images lie 10.3 Å apart. There, at one mean-value k-point, away from Γ, VASP relaxed nine defect structures with PBEsol, and then, with r²SCAN, the best at each charge that the defect held. A relaxation stops, often at its first step in the second functional, once it is predicted to gain under 4 meV more in the first or 8 meV in the second, and that gain is counted. One that runs out of steps may have up to 50 meV left. The size correction (after Kumagai and Oba) uses a static permittivity of 22.", "VASP then ran HSE06 on three of the defect's structures and on the perfect cell, with the atoms held. Those are the states that were stable in r²SCAN or might become so, and the hybrid hasn't tested any other charge. The valence-band top is the perfect cell's highest level, moved by r²SCAN's step from its k-point to the true top, and the gap of 5.7 eV is HSE06's by our DFT code. These values leave out spin–orbit coupling, which hardly changes the ground state's gap.", "Only its likeliest places were calculated, so a lower one may have been missed. Only the nearest neighbours are listed, so longer bonds may be left out.", "The remaining notes are on the crystal's structure and ground state.", "The gap in r²SCAN is typically 20 to 30% too narrow, by our tests."], "caution": "Some of these results are doubtful; see the notes after them.", "structure": {"cell": {"a": 8.434}, "sites": [["Ba", "8c", 0.25, 0.25, 0.25], ["Y", "4a", 0, 0, 0], ["Sb", "4b", 0.5, 0.5, 0.5], ["O", "24e", 0.2639, 0, 0]], "relaxed_in": "r²SCAN", "starting_structure": "a calculated one from the Materials Project"}, "values": {"host_band_gap_eV": 5.72, "stable_charges": [1, -1], "transition_levels": [{"charges": "+1/-1", "above_valence_band_eV": 4.08, "below_conduction_band_eV": 1.64}]}, "ground_state": {"method": "r²SCAN", "program": "our DFT code", "energy_above_hull_meV_per_atom": 0, "magnetic_order": "none"}, "notes_on_the_results": {"notes": ["As the Fermi level rises through the gap, the defect's charge goes from +1 to −1. (+1/−1) lies 4.08 eV above the valence-band top and 1.64 eV below the conduction-band bottom. It takes more than one electron at once (negative U), and there the charge 0 lies 0.74 eV higher.", "Counting from the valence-band top, the study from r²SCAN's energies, in the same gap, has (+1/−1) at 4.03 eV.", "At a charge of +1, it has 1 O at 0.98 Å. At a charge of −1, it has 1 Y at 2.04 Å, 2 O at 2.28 Å and 2 Ba at 2.34 Å.", "HSE06 often makes so wide a gap too narrow, by a few tenths of an eV or, in the widest, by over 2 eV, so levels may lie further from one edge or both than is given, and one just inside the true gap may be missed."]}, "run_times": {"this_property": ["Our DFT code, HSE06 single point with band energies (10 atoms, 4×4×4 k-mesh, bands at 1 k-point): 16 s on 16 vCPUs (AMD EPYC).", "Our DFT code, r²SCAN single point with band energies (10 atoms, 5×5×5 k-mesh, bands at 4 k-points): 8 s on 4 vCPUs (Intel Xeon).", "Our DFT code, r²SCAN DFPT Γ-point phonons, permittivity and Born charges with their ground state (10 atoms, 4×4×4 k-mesh, further k-points of its own for the field's response): 40 s on 4 vCPUs (AMD EPYC).", "pydefect, finite-size charge corrections, 11 runs: 2 to 3 s each on 4 vCPUs, summing to 24 s.", "Its runs, timed or not, include those on the perfect crystal, and the semilocal search for the defect's structures."]}}